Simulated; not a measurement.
{"step": "Ru(CH3NC(CH3)NCH2)(Me-amd)* → Ru(Me-amd)* + CH3NC(CH3)NCH2*", "abbreviations": {"Me-amd": "N,N'-dimethylacetamidinate, C4H9N2"}, "face": "RuAl(100)", "about": "Part of a network of reactions for the thermal atomic layer deposition of RuAl on itself. The slab was cut from the crystal at rev-vdW-DF2's lattice (a = 2.993 Å), and is 8.8 Å thick, with its lowest 57% of atoms held and Al outermost. In rev-vdW-DF2 it had the lowest surface energy of 8 endings of 5 low-index faces that aren't polar, each in its smallest cell, at chemical potentials midway between those of the film's equilibria with its two neighbouring solids. In rev-vdW-DF2's tests of this slab with Cl, CO and an adatom, a finer k-mesh than the energies' moved an energy of adsorption by up to 0.02 eV (0.9%), a wider cell (where the site was the same) by 0.02 eV (0.9%), and more held layers by 0.02 eV (1.2%), where the percentages are of those energies' mean size.", "method": "Plane-wave PAW DFT in our DFT code. rev-vdW-DF2 made the structures and vibrations, from starts that learned potentials proposed, and r²SCAN+rVV10, optB88-vdW and RPBE are single points on those structures. optB88-vdW is close kin to rev-vdW-DF2, so their agreement shows little, and RPBE has no dispersion, so it binds large fragments too weakly. A star marks what is adsorbed. Each fragment is alone in its cell on a clean face, where a film that grows is crowded and rough. Energies are electronic, with no zero-point energy unless they say so. The slab is Al72Ru54, with its lowest 72 atoms held, in a cell of 1.61 nm² by 27.5 Å, with a dipole correction. Its k-mesh is 2×2 shifted for structures and 3×3 for energies, which are extrapolated from a Gaussian smearing of 0.2 eV. Each energy had a search for lower electronic states. rev-vdW-DF2's also tested for a magnet, and the other methods have spin only where it found one. Wavenumbers are with the slab held still, so by the reduced mass the stretch of a bond to one of its atoms is too low, by up to about half where that atom is much the lighter. Reactants and products are each at their lowest found, and apart, from runs that aren't among those timed here. Atoms count as bonded within 1.22 times the sum of their covalent radii plus 0.1 Å, and hollows of different stacking aren't told apart.", "search": "The learned potential PET-MAD began 32 scans, and refined the lowest, which it also tried at 24 other places. Another learned potential climbed from 32 copies of the lowest tops. A second search began from a low pose of Ru(CH3NC(CH3)NCH2)(Me-amd)* that DFT had relaxed. DFT tried 3 of the lowest paths, and a lower one may exist. Moves between sites and conformers are taken to be faster than the step. One calculator jumped between all these structures, which is the likely cause of any warning on its trajectory's energy.", "known_errors": ["Against 15 barriers of small molecules on Ru, Rh, Ir and NiAl, derived from measurements (three are those of functionals that match molecular beams, one of them RPBE), the mean absolute error was 0.41 eV (46% of the mean size) in rev-vdW-DF2, 0.50 (55%) in r²SCAN+rVV10, 0.35 (39%) in optB88-vdW and 0.16 (18%) in RPBE. On average rev-vdW-DF2 put the 7 from the gas 0.56 eV (77%) too low, the 5 splittings on the surface 0.29 eV (31%) too low and the 3 recombinations 0.28 eV (22%) too high. In rev-vdW-DF2, 29 differences between them of over 0.2 eV (0.87 on average) were 58% off, and 86% had the right sign. So rev-vdW-DF2 missed our pass mark (0.2 eV and 25%, with differences under 50% off and 85% right in sign). RPBE met it. Trends between faces are barely tested. No measured case had a halogen, a precursor or a large ligand, or was on Mo or a silicide.", "In all 26 whole reactions that were checked against tabulated enthalpies (of metal halides, carbonyls and RuO₄), all four methods put the way from the gaseous precursor to the film too far uphill, by a mean 1.6 to 1.9 eV a molecule (47% to 57% of the mean size). Their spread doesn't show this error, and how it's shared among the steps is unknown.", "A random 162 steps were searched again on PET-MAD alone, about three times as hard and from another seed. In rev-vdW-DF2 its top was over 0.1 eV lower (about 14% of a typical barrier) in 24, and that much higher in 11. Only 10 of the lower ones were converged saddles that lead to the products, and those were at most 0.5 eV lower.", "As a test of the program alone, VASP made r²SCAN+rVV10 single points on the same structures for 1099 steps of smaller fragments without spin. Its barriers differed from our DFT code's by a mean 0.004 eV (0.6% of their mean size), and by at most 0.03."], "outcome": "The top is a saddle that was converged on DFT's forces, with a negative curvature along its mode. DFT relaxations from its two sides gave the structures before and after it. Those could stop at 0.05 eV/Å, so either may be a shelf and no true minimum.", "top_above_the_reactants_eV": {"rev-vdW-DF2": 1.2, "r²SCAN+rVV10": 1.37, "optB88-vdW": 1.11, "RPBE": 0.51, "range": "0.86 eV, 82% of their mean size (0.26 eV without RPBE)"}, "reaction_energy_eV": {"rev-vdW-DF2": 0.49, "r²SCAN+rVV10": 0.64, "optB88-vdW": 0.36, "RPBE": -0.01, "range": "0.65 eV, 173% of their mean size (0.28 eV without RPBE)", "signs": "too near zero to tell"}, "rates": {"about": "By transition-state theory, at kT/h over the highest in free energy of the top and the two sides, with no tunnelling, diffusion or count of equivalent paths. Where two fragments meet, a constant is per site, and is to be multiplied by both coverages. The adsorbate's atoms vibrate harmonically on a rigid slab, with imaginary modes and those under 50 cm⁻¹ raised to that, which understates the entropy of what is loosely bound.", "°C": [200, 300, 400], "forward": {"rev-vdW-DF2_zero_point_change_to_the_top_eV": -0.07, "rev-vdW-DF2_prefactor_over_the_top_at_300_°C_per_s": "1.0e+15", "log10_rate_constant_per_s": {"rev-vdW-DF2": [2.9, 5.1, 6.7], "r²SCAN+rVV10": [1.1, 3.7, 5.4], "optB88-vdW": [3.8, 5.9, 7.3], "RPBE": [10.2, 11.2, 11.8], "range": [9.1, 7.5, 6.4], "range_without_RPBE": [2.7, 2.2, 1.9]}}, "backward": {"rev-vdW-DF2_zero_point_change_to_the_top_eV": -0.05, "rev-vdW-DF2_prefactor_over_the_top_at_300_°C_per_s": "1.7e+14", "log10_rate_constant_per_s": {"rev-vdW-DF2": [7.1, 8.4, 9.3], "r²SCAN+rVV10": [6.9, 8.3, 9.2], "optB88-vdW": [6.7, 8.0, 9.0], "RPBE": [9.1, 10.0, 10.7], "range": [2.4, 2.0, 1.7], "range_without_RPBE": [0.4, 0.4, 0.3]}}}, "in_rev-vdW-DF2": {"apart": {"Ru(CH3NC(CH3)NCH2)(Me-amd)*": "Ru to 2 Al; C to 1 Al; N to 1 Al (×3)", "Ru(Me-amd)*": "Ru to 4 Al and 1 Ru; N to 1 Al (×2)", "CH3NC(CH3)NCH2*": "C to 1 Al; N to 1 Al (×2)"}, "along_the_path": {"before": {"eV_against_the_top_on_the_structures_mesh": -1.02, "parting_Ru1–C2_Å": 2.17, "bonded": "Ru to 4 Al and 1 Ru; C to 1 Al; N to 1 Al (×4)"}, "top": {"eV_against_the_top_on_the_structures_mesh": 0.0, "parting_Ru1–C2_Å": 2.74, "bonded": "Ru to 4 Al and 1 Ru; C to 1 Al; N to 1 Al (×2)"}, "after": {"eV_against_the_top_on_the_structures_mesh": -0.21, "parting_Ru1–C2_Å": 3.37, "bonded": "Ru to 4 Al and 1 Ru; C to 1 Al; N to 1 Al (×2)"}}, "at_the_top": {"bonds_to_the_slab_Å": {"Ru1–Al(s)": [2.48, 2.49, 2.58, 2.62], "Ru1–Ru(s)": [3.0], "C2–Al(s)": [2.14], "N5–Al(s)": [2.01], "N11–Al(s)": [1.96]}, "own_bonds_Å": {"C2–N5": 1.46, "N5–C6": 1.35, "C6–C7": 1.51, "C6–N11": 1.34, "N11–C12": 1.46, "Ru1–N20": 2.14, "C16–N20": 1.44, "N20–C21": 1.34, "C21–C22": 1.5, "Ru1–N26": 2.1, "C21–N26": 1.33, "N26–C27": 1.44}, "bader_charge_e": -3.01, "bader_charges_e": {"Ru1": -0.97, "C2": -0.21, "N5": -1.33, "C6": 0.99, "C7": 0.01, "N11": -1.35, "C12": 0.32, "C16": 0.36, "N20": -1.11, "C21": 1.01, "C22": 0.01, "N26": -1.13, "C27": 0.37}, "work_function_eV": {"clean": 3.39, "with_it": 2.87}, "d_band_centre_of_the_bonded_atoms_when_clean_eV": -1.23, "largest_move_of_a_slab_atom_Å": 0.23, "wavenumbers_cm-1": "27i 35 51 52 75 80 82 87 88 112 115 120 136 154 166 191 201 209 216 233 239 254 272 320 355 375 384 463 513 521 538 543 551 565 656 778 814 924 930 982 997 999 1045 1057 1069 1081 1082 1106 1107 1130 1131 1160 1171 1333 1340 1365 1366 1372 1376 1388 1413 1414 1415 1422 1428 1435 1437 1442 1443 1449 1471 1477 1512 2842 2860 2889 2894 2910 2912 2920 2929 2944 2951 2973 2977 2983 2999 3006 3040 3048", "structure_Å": "Ru1 0.00 0.00 1.63; C2 2.63 0.55 2.12; H3 1.95 0.48 2.98; H4 3.44 -0.20 2.26; N5 3.16 1.90 1.93; C6 2.58 2.88 2.66; C7 2.12 2.60 4.07; H8 2.35 3.45 4.73; H9 1.02 2.46 4.10; H10 2.60 1.70 4.48; N11 2.37 4.08 2.12; C12 1.97 5.19 2.98; H13 2.72 5.38 3.78; H14 0.99 5.03 3.46; H15 1.91 6.10 2.37; C16 -2.39 1.54 3.34; H17 -2.76 2.01 2.42; H18 -3.27 1.28 3.96; H19 -1.80 2.31 3.88; N20 -1.61 0.37 2.99; C21 -1.02 -0.36 3.94; C22 -1.33 -0.26 5.41; H23 -0.82 0.61 5.85; H24 -1.00 -1.15 5.95; H25 -2.41 -0.12 5.57; N26 -0.07 -1.13 3.41; C27 0.85 -1.95 4.17; H28 0.32 -2.60 4.88; H29 1.59 -1.36 4.73; H30 1.40 -2.60 3.47; Ru(s) 0.04 0.07 -1.37; Al(s) 0.00 -1.97 0.13; Al(s) 0.02 2.09 0.11; Al(s) 2.12 0.09 0.10; Al(s) -1.99 0.04 0.14; Al(s) 4.11 2.15 0.18; Al(s) 2.17 4.26 0.18"}}, "notes": ["Whatever has over nine atoms other than H is in a wider cell than the rest. Each energy is taken against its own cell's clean slab."], "run_times": ["a search for a fragment's poses with the learned potential PET-MAD (156 atoms): 1,289 s on 16 vCPUs (AMD EPYC).", "a search for a step's saddles with the learned potential PET-MAD, 2 runs (156 atoms): 2,455 to 6,096 s each on 16 vCPUs (AMD EPYC, Intel Xeon).", "rev-vdW-DF2 search for a saddle and its ends in our DFT code, with the learned potential PET-MAD choosing the steps, 2 runs (156 atoms): 1,708 to 2,274 s each on 16 vCPUs (Intel Xeon).", "rev-vdW-DF2 relaxation of a slab in our DFT code (126 atoms): 84 s on 16 vCPUs (AMD EPYC).", "rev-vdW-DF2 single point on a slab in our DFT code, with a search for lower electronic states, 3 runs (126 to 156 atoms): 52 to 442 s each on 16 vCPUs (AMD EPYC).", "r²SCAN+rVV10 single point on a slab in our DFT code, with a search for lower electronic states, 2 runs (126 to 156 atoms): 325 to 433 s each on 16 vCPUs (AMD EPYC).", "optB88-vdW single point on a slab in our DFT code, with a search for lower electronic states, 2 runs (126 to 156 atoms): 77 to 91 s each on 16 vCPUs (AMD EPYC).", "RPBE single point on a slab in our DFT code, with a search for lower electronic states, 2 runs (126 to 156 atoms): 63 to 158 s each on 16 vCPUs (AMD EPYC).", "searches for saddles and their ends with a learned potential, and not DFT (156 atoms): 47 s on one shared H100.", "rev-vdW-DF2 force constants of an adsorbate by finite differences in our DFT code, 5 runs (156 atoms): 1,030 to 2,132 s each on 16 vCPUs (AMD EPYC, Intel Xeon)."]}